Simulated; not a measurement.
{"formula": "CdO", "space_group": "F-43m", "property": "effective masses", "method": {"name": "r²SCAN without spin–orbit coupling or phonons, as the bare bands' conductivity masses, averaged over each edge's carriers at 300 K", "program": "The DFT code and BoltzTraP2 26.3.1", "known_error": "Our tests don't cover masses that fail their checks, or that are from a gap under 0.1 eV."}, "notes": ["Carrier masses, by BoltzTraP2 on the DFT code's bands in r²SCAN without spin–orbit coupling, whose gap is 0.06 eV. They are averaged over the carriers in all of a band edge's valleys at 300 K, with one relaxation time. The figures in these notes are only a guide, and aren't given as values.", "The remaining notes are on the crystal's structure and ground state.", "The gap of an oxide of Zn, Cd, In or tetravalent Sn in r²SCAN is often half the real one."], "caution": "Some of these results are doubtful; see the notes after them.", "structure": {"cell": {"a": 5.072}, "sites": [["Cd", "4a", 0, 0, 0], ["O", "4c", 0.25, 0.25, 0.25]], "relaxed_in": "r²SCAN", "starting_structure": "a calculated one from the Open Quantum Materials Database"}, "values": {"electron_mass_mₑ": null, "hole_mass_mₑ": null}, "ground_state": {"method": "r²SCAN", "program": "dft", "energy_above_hull_meV_per_atom": 93, "magnetic_order": "none"}, "notes_on_the_results": {"notes": ["Electrons, whose edge lies at Γ: 0.045 mₑ in all directions. Their density-of-states mass, with all bands and valleys, is 0.032 mₑ. At the edge's own wavevector, the next band lies 13.02 eV higher. Among the states within 0.1 eV of the edge, that vertical distance falls to about 12.84 eV.", "Holes, whose edge lies at Γ: 1.68 mₑ in all directions. Their density-of-states mass, with all bands and valleys, is 3.92 mₑ. Three bands meet at the edge.", "With a gap under 0.1 eV the masses are unsure, since a slight error in the levels could close it, or change a light mass greatly.", "The remaining notes are on the crystal's structure and ground state.", "The crystal lies 93 meV per atom above another structure of this formula, a measured one (COD 9006671) in space group Fm-3m."]}, "run_times": {"this_property": ["r²SCAN single point with band energies, 6 runs (2 atoms, 11×11×11 k-mesh): from 4 s (bands at 72 k-points) to 6 s (bands at 320 k-points) on 4 vCPUs (AMD EPYC), summing to 32 s.", "BoltzTraP2, band interpolation and Boltzmann transport (2 atoms, 4 bands, 292 irreducible k-points): 51 s on 4 vCPUs (AMD EPYC).", "Together these used 5.5 vCPU-minutes."]}}